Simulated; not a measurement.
{"formula": "FeTa3S6", "space_group": "P6_322", "property": "surface energy and work function", "of": {"face": "(0 0 0 1)", "termination": "half a plane of Fe, with 3 S at 1.52 Å beneath it as cut"}, "method": {"name": "r²SCAN on a slab", "program": "dft", "known_error": "In our r²SCAN tests on four faces of Fe and Ni, work functions were 0.25 to 1.0 eV too low, and Fe's mean surface energy matched measurement; other magnets' are untested."}, "notes": ["The slab was started in the crystal's magnetic order, and no other was tried at the face.", "The surface stress is rough: in our test on one face of a metal, it went from 0.8 to 1.9 N/m with the mesh and the thickness.", "The moments are sizes, for each element's outermost atoms, however deep those lie. Each is within a sphere whose radius is about 0.4 of its atom's shortest bond, so a change in that bond at the face changes the value by that alone.", "The cut leaves half of one plane on each side, and a face that ends in a whole plane can have very different values.", "The cut breaks 10.4 Fe–S (2.44 to 2.46 Å) and 3.5 Fe–Ta (3.10 Å) bonds per nm², for the two new faces together.", "The slab is bare and stoichiometric. A learned potential (PET-OMat) chose its cut and starting positions, from which r²SCAN relaxed it. A reconstruction may have been missed, and no other thickness was tried.", "The values leave out spin–orbit coupling.", "The remaining notes are on the crystal's structure and ground state.", "Without a U, r²SCAN can turn an insulating sulfide or selenide with moments into a metal, as r²SCAN did GaV₄S₈ in our tests, though most such metals had no gap in HSE06 either.", "r²SCAN can give a metal moments that are too large, or that the real one lacks, and can choose the wrong order."], "caution": "The crystal's structure or ground state is in some doubt; see the notes after the results.", "structure": {"cell": {"a": 5.769, "c": 12.318}, "sites": [["Fe", "2c", "1/3", "2/3", 0.25], ["Ta", "2a", 0, 0, 0], ["Ta", "4f", "1/3", "2/3", 0.5018], ["S", "12i", 0, 0.3324, 0.3732]], "relaxed_in": "r²SCAN", "starting_structure": "a calculated one from the Materials Project", "slab": {"atoms": 40, "thickness_A": 12.3, "surface_cell": {"a": 5.76, "b": 10.0, "gamma": 90.0}}}, "values": {"surface_energy_J_per_m2": 0.6, "work_function_eV": 4.2, "tensile_surface_stress_averaged_over_directions_N_per_m": -0.3, "outer_atoms_move_out_from_slab_middle_A": {"Fe": -0.4}, "moment_within_spheres_of_topmost_atoms_μB": {"Fe": 2.92}, "their_moment_within_spheres_in_the_crystal_μB": {"Fe": 3.22}}, "ground_state": {"method": "r²SCAN", "program": "dft", "energy_above_hull_meV_per_atom": 0, "magnetic_order": "antiferromagnetic"}, "notes_on_the_results": {"notes": ["Another cut of this face gives 0.68 J/m², as the mean of its two sides.", "The remaining notes are on the crystal's structure and ground state.", "A non-collinear magnetic order, of which none was calculated, is likely to be lower.", "In its magnetic order, a distortion shifts atoms by up to 0.01 Å, which is averaged out in the structure that is given."]}, "run_times": {"this_property": ["The learned potential PET-OMat, first guess at the structure, which DFT may not use (40 atoms): 13 s on 4 vCPUs (AMD EPYC).", "The learned potential PET-OMat, screening and relaxations of candidate slabs, 5 runs: from 8 s (at most 96 atoms) to 3.7 min (at most 96 atoms, 5 faces) on 16 vCPUs, summing to 9.5 min.", "r²SCAN relaxation in a fixed cell, 4 runs (spin-polarised, cell with vacuum): from 3.0 min (40 atoms, 28 k-points, 4 steps) to 8.5 min (80 atoms, 21 k-points, 6 steps) on 16 vCPUs (AMD EPYC), summing to 23 min.", "r²SCAN relaxation in a fixed cell, 2 runs (120 atoms, 12 k-points, spin-polarised, cell with vacuum): 9.7 min (7 steps) and 30 min (14 steps) on 32 vCPUs (AMD EPYC).", "r²SCAN single point, 5 runs (spin-polarised): from 3.4 min (40 atoms, 350 k-points) to 10 min (40 atoms, 60 k-points, cell with vacuum) on 16 vCPUs (AMD EPYC), summing to 34 min.", "r²SCAN single point, 4 runs (spin-polarised): from 5.9 min (40 atoms, 300 k-points) to 17 min (120 atoms, 20 k-points, cell with vacuum) on 32 vCPUs (AMD EPYC), summing to 50 min.", "Together these used 66 vCPU-hours.", "These runs were for 6 cuts of its faces together."]}}